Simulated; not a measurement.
{"formula": "PbCu2F6", "space_group": "C2/m", "property": "refractive index and optical absorption", "method": {"name": "r²SCAN by independent particles, moved to HSE06's gap, without excitons, local fields, phonons or spin–orbit coupling", "program": "dft", "known_error": "We have no test on magnets, and in our tests on 54 other crystals with direct gaps over 1.2 eV, it missed the refractive index measured below the gap by 3% on average."}, "notes": ["The onsets share the error of HSE06's gap. In our tests on 44 magnetic insulators of 3d metals, HSE06 missed the measured gap, mostly an edge of absorption, by 0.7 eV on average, and was usually too wide.", "The remaining notes are on the crystal's structure and ground state.", "r²SCAN can choose the wrong magnetic order, or give one to a crystal that really has none."], "caution": "Some of these results are doubtful; see the notes after them.", "structure": {"cell": {"a": 5.692, "b": 8.813, "c": 5.241, "beta": 94.43}, "sites": [["Pb", "2a", 0, 0, 0], ["Cu", "4h", 0, 0.3315, 0.5], ["F", "4i", 0.3714, 0, 0.2939], ["F", "8j", 0.1612, 0.1867, 0.7146]], "relaxed_in": "r²SCAN", "starting_structure": "a calculated one from the Alexandria database"}, "values": {"refractive_index_at_long_wavelengths": 1.6, "electronic_permittivity": 2.54, "refractive_index_at_589_nm": 1.61, "refractive_index_at_589_nm_by_polarisation": {"at 25° from a": 1.57, "at 29° from c": 1.62, "along b": 1.64}, "birefringence_at_long_wavelengths": 0.065, "birefringence_at_589_nm": 0.07, "abbe_number": 45, "onset_of_direct_absorption_at_1_per_μm_eV": 4.41, "onset_above_band_gap_eV": 0.04, "onset_of_direct_absorption_at_10_per_μm_eV": 4.45, "direct_absorption_at_589_nm_per_μm": 0, "efficiency_of_an_ideal_solar_cell_0.5_μm_thick_by_direct_absorption_percent": 0.0}, "ground_state": {"method": "r²SCAN", "program": "dft", "energy_above_hull_meV_per_atom": 31, "magnetic_order": "antiferromagnetic"}, "notes_on_the_results": {"notes": ["Every transition is moved up by 2.92 eV, which makes the least direct gap 4.41 eV, as in HSE06. The band gap in HSE06 is 4.37 eV, and without phonons nothing is absorbed between the two.", "The transition across r²SCAN's least direct gap is weak: its Kane energy 2|p|²/m is 0.02 eV, as a mean over polarisations. No transition at that point up to 3.0 eV higher has a mean Kane energy of 1 eV. But absorption is strong just above that gap, so the transition across the least direct gap doesn't describe the edge.", "The polarisations' onsets lie close together: their spread, from where one reaches 1 per μm to where all do, is 0.03 eV.", "Up to 11 eV, the mean ε₂, smoothed by 0.1 eV, has 6 peaks, of which the lowest in energy and the most prominent are 0.69 at 5.2 eV, 2.8 at 8.6 eV, 2.7 at 9.2 eV and 2.3 at 10.1 eV.", "The shift exceeds the gap that it corrects, so the strength of the absorption near the edge is uncertain. Where that absorption is strong, the index is uncertain too, even at long wavelengths. In a magnet one shift for all transitions is crude, and those within an ion's own shell, which colour many such crystals, are missing. If p, d or f levels of Pb form a band edge, spin–orbit coupling mixes them, which can brighten a weak or forbidden transition, though not one that parity forbids.", "The remaining notes are on the crystal's structure and ground state.", "The crystal's relaxation began in space group P-31m with 9 atoms in the primitive cell, and didn't keep that symmetry.", "Against the structure on which the magnetic orders were first compared, the lowest one's relaxation strains the crystal by up to 8.2% and shifts atoms by up to 0.13 Å.", "Without a U, the gap in r²SCAN of a compound with moments on an open d shell can be several times too narrow."]}, "run_times": {"this_property": ["HSE06 single point with band energies, 2 runs (18 atoms, 32 k-points, spin-polarised): 17 s (bands at 1 k-point) and 50 s (bands at 2 k-points) on 16 vCPUs.", "r²SCAN single point with independent-particle optics (18 atoms, 150 k-points, 75-point k-mesh for the optics, 150 bands, k·p interpolation between the k-points, spin-polarised): 38 s on 16 vCPUs (Intel Xeon).", "r²SCAN single point with independent-particle optics (18 atoms, 150 k-points, 1 k-point for the optics, 24 empty bands, spin-polarised): 45 s on 16 vCPUs (AMD EPYC).", "Together these used 40 vCPU-minutes."]}}